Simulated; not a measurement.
{"formula": "GaTe", "space_group": "Fm-3m", "property": "surface energy and work function", "of": {"face": "(1 1 1)", "terminations": ["Te, with Ga at 1.69 Å beneath it as cut", "Ga, with Te at 1.69 Å beneath it as cut"]}, "method": {"name": "r²SCAN on a slab", "program": "dft", "known_error": "In our r²SCAN tests, work functions were 0.2 eV too low on average and up to 0.7 (37 faces of 16 crystals), and five elements' mean surface energies within 21% of measurement; compounds' are untested."}, "notes": ["The surface stress is rough: in our test on one face of a metal, it went from 0.8 to 1.9 N/m with the mesh and the thickness.", "The cut breaks 20.2 Ga–Te (2.93 Å) bonds per nm², for the two new faces together.", "The slab's two sides differ, so its energy and stress are their means, and any pair of numbers is in the order of the terminations.", "The slab is bare and stoichiometric. A learned potential (PET-OMat) chose its cut and starting positions, from which r²SCAN relaxed it, with its middle held. A reconstruction may have been missed, and no other thickness was tried.", "The values leave out spin–orbit coupling."], "caution": "Some of these results are doubtful; see the notes after them.", "structure": {"cell": {"a": 5.859}, "sites": [["Ga", "4a", 0, 0, 0], ["Te", "4b", 0.5, 0.5, 0.5]], "relaxed_in": "r²SCAN", "starting_structure": "a calculated one from the Materials Cloud three-dimensional crystals database, as copied in the data set Massive Atomic Diversity", "slab": {"atoms": 10, "thickness_A": 16.9, "surface_cell": {"a": 4.14, "b": 4.14, "gamma": 120.0}}}, "values": {"mean_surface_energy_J_per_m2": 0.18, "work_function_eV": [3.89, 4.47], "mean_tensile_surface_stress_averaged_over_directions_N_per_m": 0.0, "outer_atoms_move_out_from_slab_middle_A": [{"Te": 0.29}, {"Ga": 0.15}]}, "ground_state": {"method": "r²SCAN", "program": "dft", "energy_above_hull_meV_per_atom": 229, "magnetic_order": "none"}, "notes_on_the_results": {"notes": ["Relaxing moves Ga atoms by up to 2.5 Å, so the values are of a face that has rearranged, and may no longer end as it was cut.", "The atoms of so soft a crystal can stay where the learned potential left them, with forces under the limit, so the outer atoms' moves are unsure.", "The remaining notes are on the crystal's structure and ground state.", "The crystal lies 229 meV per atom above another structure of this formula, a measured one (COD 2107252) in space group C2/m."]}, "run_times": {"this_property": ["The learned potential PET-OMat, first guess at the structure, which DFT may not use (2 atoms): 9 s on 4 vCPUs (AMD EPYC).", "The learned potential PET-OMat, screening and relaxations of candidate slabs, 3 runs (at most 112 atoms): from 16 s (1 face) to 2.6 min (7 faces) on 16 vCPUs, summing to 3.5 min.", "r²SCAN relaxation in a fixed cell, 4 runs (cell with vacuum, 5 steps): from 9 s (10 atoms, 81 k-points) to 46 s (32 atoms, 36 k-points) on 16 vCPUs (AMD EPYC), summing to 1.9 min.", "r²SCAN single point, 3 runs (cell with vacuum): from 19 s (10 atoms, 196 k-points) to 48 s (32 atoms, 70 k-points) on 16 vCPUs (AMD EPYC), summing to 1.8 min.", "r²SCAN single point, 5 runs: from 19 s (2 atoms, 3,920 k-points) to 62 s (4 atoms, 2,240 k-points) on 4 vCPUs (AMD EPYC), summing to 2.6 min.", "Together these used 2.1 vCPU-hours.", "These runs were for 4 cuts of its faces together."]}}